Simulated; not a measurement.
{"formula": "Al2Se3", "space_group": "Cc", "property": "point defect", "of": {"defect": "O on Se's site", "site": ["Se", "4a", 0.1352, 0.4152, 0.3644]}, "method": {"name": "r²SCAN+rVV10 supercell at one k-point, searched from several starting structures in PBEsol, corrected for its size, and set against HSE06's band edges", "program": "VASP 6.6.1, with our DFT code for the band edges and the permittivity, and pydefect 0.10.1 for the correction", "known_error": "This sort of defect wasn't checked systematically, but donors' levels deeper than 0.1 eV were 0.4 eV from measured ones on average, and anion vacancies' 0.6 eV, and localised holes were up to 0.8 eV too deep; formation energies were 0.5 eV off for Schottky and Frenkel pairs, nearly all in halides, and a like calculation of neutral oxygen vacancies was 0.8 eV off."}, "notes": ["Charges from +2 to −2 were calculated, in a supercell of 50 atoms whose images lie 10.8 Å apart. There, at one mean-value k-point, away from Γ, VASP relaxed 18 defect structures with PBEsol, and then, with r²SCAN+rVV10, the best at each charge that the defect held. A relaxation stops, often at its first step in the second functional, once it is predicted to gain under 4 meV more in the first or 8 meV in the second, and that gain is counted. One that runs out of steps may have up to 50 meV left. The size correction (after Kumagai and Oba) uses a static permittivity of 7.6 to 8.9 by axis. Of three sites it is on the one that is lowest at a charge of 0, by 0.44 and 0.50 eV in PBEsol. Its other charges were started only there, and on another site its levels may differ.", "O₂ is taken as no richer than at 1000 K and 1 bar, and all else is at 0 K.", "The remaining notes are on the crystal's structure and ground state.", "A crystal with this formula and space group has been made, but this one began from another, predicted structure, and needn't have the same arrangement of atoms.", "The gap in r²SCAN+rVV10 is typically 20 to 30% too narrow, by our tests."], "caution": "Some of these results are doubtful; see the notes after them.", "structure": {"cell": {"a": 6.68, "b": 11.725, "c": 6.656, "beta": 108.64}, "sites": [["Al", "4a", 0, 0.0847, 0], ["Al", "4a", 0.0314, 0.2525, 0.5026], ["Se", "4a", 0.1352, 0.4152, 0.3644], ["Se", "4a", 0.1457, 0.2542, 0.8877], ["Se", "4a", 0.1586, 0.0792, 0.3837]], "relaxed_in": "r²SCAN+rVV10", "starting_structure": "a calculated one from the Alexandria database"}, "values": {"host_band_gap_eV": 2.97, "stable_charges": [1, 0, -2], "further_charges_may_be_stable": true, "transition_levels": [{"charges": "+1/0", "above_valence_band_eV": 0.12, "below_conduction_band_eV": 2.85}, {"charges": "0/-2", "above_valence_band_eV": 2.92, "below_conduction_band_eV": 0.05}], "formation_energy_with_fermi_level_at_valence_band_top_eV": {"+1": 0.72, "0": 0.84, "-2": 6.67}, "formation_energy_with_fermi_level_in_mid_gap_eV": 0.84, "growth_for_these_energies": {"favours_the_defect": "most", "chemical_potentials_from_elements_at_0_K_eV": {"O": -5.62, "Se": -1.65}, "in_equilibrium_with": ["solid Al₂O₃ from the Materials Project"]}, "unpaired_electrons": {"+1": 1, "0": 0, "-2": 0}}, "ground_state": {"method": "r²SCAN+rVV10", "program": "our DFT code", "energy_above_hull_meV_per_atom": 5, "magnetic_order": "none"}, "notes_on_the_results": {"notes": ["Aligned by the mean electrostatic potential, HSE06's valence-band top lies 0.35 eV below r²SCAN+rVV10's, and its conduction-band bottom 0.14 eV above r²SCAN+rVV10's, whose gap is 2.48 eV with the supercell's settings. Unless it is said below, a deep level stays put while those edges move, so its depth changes by that edge's shift.", "At the level (+1/0) the hole is localised on a pair of Se that were 3.82 Å apart, though it is at the point of spreading. Its energy is taken from the orbital that it empties, in the distorted cell with that orbital filled, since r²SCAN would spread it out, and moves with the valence-band top from r²SCAN to HSE06. In our tests holes that spread this far over their neighbours came out 0.2 to 0.3 eV too deep in a cell of the usual size. The level (0/−2) is where those two charges cross, but the charge −1 may be stable between them, since no state was found that holds its hole, but with a calculated band mass of 1.1 free-electron masses that would be bound too tightly for a hydrogen-like model. The charge of 0 may not be stable at all, since the state at a charge of −1 may lie lower.", "At a charge of 0, it has 2 Al at 1.70 Å, where Se had 2 Al at 2.31 Å, and lies 0.9 Å off the site. At a charge of −2, it has 2 Al at 1.71 Å, where Se had 2 Al at 2.31 Å, and lies 0.7 Å off the site, and one Al atom has moved 0.8 Å off its site. At a charge of +1 the defect has the localised hole. It is shared by two Se, which close from 3.82 to 3.62 Å and hold 42% and 18% of its orbital.", "At a charge of −2 at least one starting structure didn't settle, or rearranged the whole cell, and is left out.", "These further numbers aren't settled. The distortion that traps the hole costs 0.26 eV, so that its light would peak at 2.58 eV. With a calculated band mass of 1.1 free-electron masses, a hydrogen-like model would bind the hole at a charge of −1 by roughly 0.91 eV, though it doesn't hold for so tight an orbit.", "The level (0/−2) lies inside r²SCAN's own conduction band, and would leave the gap if it moved with that edge to HSE06's. At a charge of +1 the hole is no deeper than so loose a carrier can come out too deep, so it may not be localised at all. The level (0/−2) lies so near the conduction-band bottom that the charge −2 may not be stable. An electron that might trap itself beside it wasn't sought. Only the nearest neighbours are listed, so longer bonds may be left out. HSE06 often makes so wide a gap too narrow, by a few tenths of an eV or, in the widest, by over 2 eV, so levels may lie further from one edge or both than is given, and one just inside the true gap may be missed. The edges' error also passes into the formation energies of charged states, and of those with a shallow or localised carrier.", "The remaining notes are on the crystal's structure and ground state.", "The crystal lies 5 meV per atom above another structure of this formula, one built by analogy with a form of GaCrSe₃, in space group Pnma."]}, "run_times": {"this_property": ["Our DFT code, r²SCAN single point, 2 runs (10 atoms): 12 s (36 k-points) and 28 s (180 k-points) on 4 vCPUs (AMD EPYC).", "Our DFT code, r²SCAN single point with band energies (10 atoms, 36 k-points, bands at 97 k-points): 10 s on 16 vCPUs (AMD EPYC).", "Our DFT code, r²SCAN single point with band energies, 2 runs (10 atoms): 12 s (36 k-points, bands at 11 k-points) and 21 s (80 k-points, bands at 4 k-points) on 4 vCPUs.", "Our DFT code, HSE06 single point (10 atoms, 36 k-points): 47 s on 16 vCPUs (Intel Xeon).", "Our DFT code, r²SCAN DFPT Γ-point phonons, permittivity and Born charges with their ground state (10 atoms, 4×4×4 k-mesh, further k-points of its own for the field's response): 72 s on 16 vCPUs (Intel Xeon).", "pydefect, finite-size charge corrections, 16 runs: 2 to 3 s each on 4 vCPUs (AMD EPYC), summing to 39 s.", "Its runs, timed or not, include those on the perfect crystal, and any on an element, but not those behind its hull of competing phases."]}}